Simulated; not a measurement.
{"formula": "Sc4NbN5", "space_group": "Immm", "property": "optical response and colour of a metal", "method": {"name": "r²SCAN", "program": "dft", "known_error": "In our tests on 21 metals, its reflectance near 633 nm missed the measured one by 4 percentage points in the median, but by 19 to 28 in copper, TiN and AuAl₂, and in an earlier test by 38 in VN."}, "notes": ["The spectrum is that of independent particles, without local fields or spin–orbit coupling. The free electrons' damping isn't calculated, but taken as 0.1 eV. The transitions between bands are smeared by 0.1 eV, and their lifetimes, which would smooth peaks and dips, are left out.", "A reflectance is a flat surface's at normal incidence, and the colour is that of its mirror reflection in daylight. They and ε are means over polarisations. The film is free-standing and has that mean ε, and the sunlight is AM1.5G. The sphere is far smaller than the wavelength, and a value for a range is a mean over photon energy. The dip is the lowest clear local minimum from 390 to 750 nm, and its place is only rough.", "The lowest plasmon is taken as the first energy at which ε₁ rises through zero with an ε₂ under 2, or under 5 if that zero is sharp. The strongest peak of energy loss can lie far higher. Over 8 eV ε₁ often grazes zero, so the plasmon can be many eV wide, and another zero could have counted. Its energy hasn't been tested against measurement."], "values": {"unscreened_plasma_energy_of_free_electrons_eV": 4.21, "least_unscreened_plasma_energy_over_polarisations_eV": 1.39, "polarisation_of_plasmon_and_onset": "along b", "lowest_plasmon_eV": 13.89, "interband_onset_eV": null, "reflectance_percent": {"450 nm": 15, "550 nm": 22, "633 nm": 41, "650 nm": 44}, "permittivity_at_633_nm": {"ε1": -2.6, "ε2": 4.8}, "dip_in_reflectance": {"wavelength_nm": 480, "reflectance_percent": 14}, "interband_ε2": {"0.5 eV": 1.8, "0.75 eV": 1.0, "1 eV": 12, "1.25 eV": 19, "1.5 eV": 17, "2 eV": 4.2, "3 eV": 2.4, "5 eV": 7.4}, "plasmonic_quality_−ε1/ε2_at_633_nm": 0.54, "colour_CIELAB": {"L*": 57, "a*": 18, "b*": 18, "C*": 25}, "sunlight_absorbed_by_an_opaque_piece_percent": 52, "daylight_through_a_10_nm_film_percent": 71, "width_of_hyperbolic_range_eV": 0.74, "absorption_of_a_small_sphere_in_water_um2_per_um3": {"400 to 700 nm": 20, "700 to 1350 nm": 13}, "mean_interband_ε2_from_800_to_2500_nm": 11}, "structure": {"cell": {"a": 3.152, "b": 4.45, "c": 15.842}, "sites": [["Sc", "4i", 0, 0, 0.1994], ["Sc", "4i", 0, 0, 0.3995], ["Nb", "2a", 0, 0, 0], ["N", "2d", 0.5, 0, 0.5], ["N", "4j", 0.5, 0, 0.0985], ["N", "4j", 0.5, 0, 0.3003]], "relaxed_in": "r²SCAN", "starting_structure": "a calculated one from the Alexandria database"}, "ground_state": {"method": "r²SCAN", "program": "dft", "energy_above_hull_meV_per_atom": 36, "magnetic_order": "none"}, "notes_on_the_results": {"notes": ["The free electrons' plasma energy is 4.21 eV (4.6 along a, 5.5 along b and 1.4 along c). The plasmon is given for light polarised along b, where the crystal conducts best. That polarisation's ε₁ first rises through zero at 1.95 eV, but with an ε₂ of 3.0 that is too damped to count as a plasmon. With such a loss a zero counts only if its width is under a fifth of its energy, and this one's width is 0.68 eV. The lowest zero that is sharp, or has little loss, is the plasmon at 13.89 eV.", "Up to 8 eV, the mean ε₂ of the transitions between bands has a local peak of 20 at 1.3 eV. For light polarised along b, the ε₂ of the transitions between bands is already over 1 at 0.3 eV, the lowest energy that is looked at, so no onset is given. But it falls under 1 higher up. Counting only energies below 5 eV, it stays there longest from 0.42 eV, and that stretch ends at 1.22 eV. A clear window, in which it stays under 1 just above the plasmon, is looked for only where the plasmon lies under 5 eV.", "At 633 nm, by axis, ε is −1.5 + 4.2i along a, 0.08 + 3.0i along b and −6.3 + 7.3i along c. Depending on the polarisation, it reflects 38% along a, 23% along b and 61% along c, a contrast of 38 points.", "Between 0.5 and 5 eV, a small sphere of it in water absorbs with its most prominent peak at 2.13 eV, where its cross-section for each volume is 34 μm² per μm³ and ε is −3.3 + 4.6i for the polarisation that absorbs most. The sphere's plasmon needs ε₁ near −3.5 and a small ε₂.", "From 0.37 eV to 1.11 eV the crystal is hyperbolic: ε₁ is negative for one polarisation and positive for another, and in both larger in size than ε₂. The loss matters least at 0.80 eV, where ε is −16 + 6.1i along a, −37 + 5.9i along b and 36 + 5.0i along c. Its lower end is set by the positive ε₁, and just beyond it ε is 6.5 + 7.3i along c. Its upper end is set by the positive ε₁, and just beyond it ε is 32 + 32i along c."]}, "run_times": {"this_property": ["r²SCAN single point with independent-particle optics (10 atoms, 560 k-points, 140-point k-mesh for the optics, 105 bands, k·p interpolation between the k-points): 77 s on 4 vCPUs (AMD EPYC)."]}}